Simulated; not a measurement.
{"title": "Later ligand exchange, on amorphous SiO₂ with 4.1 OH per nm²: first NbCl₅ binds at O–H and loses Cl as HCl; and in this step the grafted group loses Cl as HCl to another O–H", "sort": "later ligand exchange", "process": "Steps of this sort occur in a precursor's half-cycle of atomic layer deposition. These molecules and this surface are one of many combinations that were calculated for comparison, and need not be a working process.", "equation": "O–H* + O–NbCl₄* → (O)₂NbCl₃* + HCl", "notation": "A star marks what is bound to the surface. The atoms before a grafted atom count the surface's hydrogens that its ligands have taken, and it may be bonded to more.", "surface": "amorphous SiO₂ with 4.1 OH per nm², carrying the product of O–H* + NbCl₅ → O–NbCl₄* + HCl. Its Nb atom is bonded to one O and one OH of the face's own", "molecules": ["NbCl₅, niobium pentachloride", "HCl, hydrogen chloride"], "series": [{"series": "on amorphous SiO₂ with 4.1 OH per nm²: first MCl₅ binds at O–H and loses Cl as HCl; and in this step the grafted group loses Cl as HCl to another O–H", "what_changes": "the central atom M", "here": "Nb"}, {"series": "on amorphous SiO₂ with 4.1 OH per nm²: first NbL₅ binds at O–H and loses L as HL; and in this step the grafted group loses L as HL to another O–H", "what_changes": "the ligand L", "here": "Cl"}], "method": {"slab": "The slab was cut from a glass that the learned potential PET-MAD-S 1.6 quenched from the melt, and that r²SCAN+rVV10 relaxed to zero stress. Its lower part is held, and the cut bonds there are capped with H or OH. That potential chose which silanols to condense, and annealed the top, and r²SCAN+rVV10 then chose among several forms. This is one patch of 1.5 nm² of one glass, whose sites differ from each other and from other patches'. It has strained small rings, and hollows about 5 Å deep. The first exchange was kept to silanols with another Si's within 3.2 Å, so that a second is in reach. For this record DFT relaxed all but the 34 held atoms of the slab's 105 (NbSi₂₉H₁₁O₆₀Cl₄), in a periodic cell of 12.05 by 12.04 Å at 91° (1.45 nm²) that is 27.5 Å high.", "dft": "Plane-wave PAW DFT in our DFT code, with a cutoff of 540 eV (around which the plane waves fade out), the Γ point alone, Gaussian smearing of 0.01 eV and a dipole correction. Each gas is one molecule in a box, at the same cutoff. Structures were converged on r²SCAN+rVV10's own forces, to 0.03 eV/Å unless a doubt says otherwise, by our optimiser, in which a learned potential only chooses the next point. Each energy is then a single point with a search for lower electronic states, magnetic ones included. The values in HSE06-D3(BJ), rev-vdW-DF2, RPBE and ωB97M-V are such single points on r²SCAN+rVV10's structures, and not those methods' own minima or saddles. RPBE has no dispersion term, so can put a state that dispersion binds, as it does a large adsorbed molecule, far too high.", "search": "Paths were searched with the potential PET-MAD (PET-MAD-S 1.6, learned from r²SCAN without spin), with D3(BJ) added. From 15 choices of reacting atoms it relaxed 209 poses with the bonds half made, tried to climb from 32 of them to saddles, and drove the bonds from 20 other starts, and found 41 paths, repeats included. The choices were of these sorts: at an OH bonded to one Nb and one Si, with that group's own hydrogen; at an OH bonded to one Si, with that group's own hydrogen; at an OH bonded to one Nb and one Si, with the proton of a neighbour, an OH bonded to one Si. A second learned potential made 181 further searches for saddles. The path that is given began as the second potential's proposal. 9 of the lowest paths were then tried in DFT. The record gives one that runs downhill from the gas if there is one, and otherwise the lowest, preferring those without side reactions. Each saddle has a negative curvature in DFT, and was followed down on both sides. A lower path, or another reaction altogether, may exist.", "clusters": "A value “on a cluster” is the slab's in ωB97M-V, plus the named method's less ωB97M-V's on H5Cl4NbO3Si, which is cut from each structure around the reacting atoms, with H on its 3 cut bonds. A gas is its own cluster. Those runs are our DFT code's, all-electron and scalar-relativistic, with the functionals in x2c-TZVPPall with added diffuse functions, and with no counterpoise correction. CCSD(T) is on restricted Hartree–Fock orbitals, with a frozen core and frozen natural orbitals, in x2c-TZVPPall, and MP2 adds the step to x2c-QZVPPall with diffuse functions, without extrapolating. Whatever the cluster leaves out, such as most of a molecule's binding by dispersion, stays the hybrid's. As a test of the cut, the change from r²SCAN+rVV10 to ωB97M-V in the barrier differs by 0.02 eV between cluster and slab, or 4% of that value.", "zero_point_terms": "They are harmonic, from the vibrations of 11 atoms at and around the reacting bonds, with all the others held. Each is for r²SCAN+rVV10's own states, and needn't suit a method whose value is between others.", "warnings": "The optimiser's points go through the program's interface for dynamics, which can warn of a trajectory's energy whenever the search jumps to an unrelated structure. A real change of electronic state at a given structure shows against its single point, and is then listed as a doubt."}, "known_errors": ["This sort of step missed our check against measurements. Against 4 measured apparent activation energies, of silanes with silica's OH and of water with Al–CH₃, with zero-point terms added, r²SCAN+rVV10 was off by 0.27 eV on average (31% of their mean size), and too low in 2. On the same structures the error was 0.26 eV (30%) in HSE06-D3(BJ), 0.28 eV (33%) in rev-vdW-DF2, 0.48 eV (56%) in RPBE. Of 5 differences over 0.3 eV between those cases, r²SCAN+rVV10 had the right sign in 3, and was off by 0.45 eV (55%) on average. One reference was measured in supercritical CO₂, and one is our slope through two measured rates. No barrier of a metal precursor, or on a nitride, was checked. As a rough test of energies, one molecule's ligand exchanges in r²SCAN+rVV10 released this share of a whole cycle's measured heat, which includes the film's condensation: 72% for Al₂O₃.", "In 97 random steps of this kind, searched with one potential, a second search with twice the tries found a path more than 0.1 eV lower, or one with no barrier, in 16, where barriers averaged 0.9 eV. Three slower ones hadn't ended, and neither search can find a mechanism that wasn't among its routes.", "On our structures, mostly of non-metals, VASP's single points repeated 133 of r²SCAN+rVV10's barriers to 0.008 eV on average (1% of their mean size), and 159 reaction energies to 0.012 eV (1%). A finer k-mesh moved such values by under 0.01 eV on average (under 1%), and by 0.17 eV at most.", "Energies are electronic ones, extrapolated to no smearing, with no zero-point, thermal or entropy terms and no spin–orbit coupling. They hold for this slab and coverage, and the slab's size wasn't varied for this case."], "doubts": ["Some of these results are doubtful; see the notes after them."], "reacting_bonds": {"site_and_mechanism": "at an OH bonded to one Nb and one Si, with the proton of a neighbour, an OH bonded to one Si", "bonds_to_form": ["H95–Cl104"], "bonds_to_break": ["O94–H95"], "pairs_that_the_search_drew_together": ["H98–O94"], "bonds_free_to_break_or_stay": ["Nb101–Cl104", "O96–H98"]}, "outcome": "One saddle was found on the path. The path's largest rise is from the surface before the step to the products apart.", "values": [{"quantity": "barrier", "definition": "The energy of the saddle less that of the surface before the step. The path itself starts 0.24 eV above the latter, and no barrier between those two was calculated.", "eV": {"r²SCAN+rVV10": 0.58, "CCSD(T) on a cluster": 0.65, "HSE06-D3(BJ)": 0.58, "rev-vdW-DF2": 0.55, "RPBE": 0.5, "ωB97M-V": 0.64}, "agreement": "The slab's 4 methods with dispersion span 0.09 eV, or 16% of r²SCAN+rVV10's value.", "zero_point_term_to_add_eV": {"r²SCAN+rVV10": -0.11}}, {"quantity": "reverse barrier", "definition": "The energy of the saddle less that of the path's end.", "eV": {"r²SCAN+rVV10": 0.13, "CCSD(T) on a cluster": 0.25, "HSE06-D3(BJ)": 0.17, "rev-vdW-DF2": 0.15, "RPBE": 0.26, "ωB97M-V": 0.25}, "agreement": "The slab's 4 methods with dispersion span 0.12 eV, or 92% of r²SCAN+rVV10's value.", "zero_point_term_to_add_eV": {"r²SCAN+rVV10": -0.01}}, {"quantity": "largest rise", "definition": "Each method's own largest rise from one state to a later one, between the reactants and the products, among the states that it calculated. In r²SCAN+rVV10 it's from the surface before the step to the products apart.", "eV": {"r²SCAN+rVV10": 0.89, "CCSD(T) on a cluster": 0.76, "HSE06-D3(BJ)": 0.77, "rev-vdW-DF2": 0.74, "RPBE": 0.5, "ωB97M-V": 0.78}, "agreement": "The slab's 4 methods with dispersion span 0.15 eV, or 17% of r²SCAN+rVV10's value.", "zero_point_term_to_add_eV": {"r²SCAN+rVV10": -0.17}}, {"quantity": "reaction energy", "definition": "The energy of the products apart less that of the surface before the step. It's negative where the step releases energy. The surface after was relaxed from this path's end, and may not be in its lowest form.", "eV": {"r²SCAN+rVV10": 0.89, "CCSD(T) on a cluster": 0.76, "HSE06-D3(BJ)": 0.77, "rev-vdW-DF2": 0.74, "RPBE": 0.07, "ωB97M-V": 0.78}, "agreement": "The slab's 4 methods with dispersion agree on the sign, and span 0.15 eV, or 17% of r²SCAN+rVV10's value. RPBE, without dispersion, has the same sign as r²SCAN+rVV10.", "zero_point_term_to_add_eV": {"r²SCAN+rVV10": -0.17}}, {"quantity": "reaction energy to the lowest product found", "definition": "The same equation's energy, to the lowest product of a separate search over sites and conformers, which a learned potential proposed and DFT relaxed. No path to that product was calculated. This case's series take this value. Its route or site, before it relaxed: at an OH bonded to one Nb and one Si, with that group's own hydrogen. In it O96 is bonded to Si72 and Nb101; Nb101 is bonded to O96, O97, Cl103, Cl105 and Cl104.", "eV": {"r²SCAN+rVV10": 0.72, "HSE06-D3(BJ)": 0.64, "rev-vdW-DF2": 0.61, "RPBE": 0.08, "ωB97M-V": 0.62}, "agreement": "The slab's 4 methods with dispersion agree on the sign, and span 0.11 eV, or 15% of r²SCAN+rVV10's value. RPBE, without dispersion, has the same sign as r²SCAN+rVV10."}, {"quantity": "reaction energy before anything leaves", "definition": "The energy of the path's end less that of the surface before the step.", "eV": {"r²SCAN+rVV10": 0.45, "CCSD(T) on a cluster": 0.41, "HSE06-D3(BJ)": 0.41, "rev-vdW-DF2": 0.4, "RPBE": 0.24, "ωB97M-V": 0.39}, "agreement": "The slab's 4 methods with dispersion agree on the sign, and span 0.06 eV, or 13% of r²SCAN+rVV10's value. RPBE, without dispersion, has the same sign as r²SCAN+rVV10.", "zero_point_term_to_add_eV": {"r²SCAN+rVV10": -0.1}}, {"quantity": "desorption energy of what leaves", "definition": "The energy of the products apart less that of the path's end. It includes the surface's relaxation afterwards, and no barrier to it was searched for.", "eV": {"r²SCAN+rVV10": 0.44, "CCSD(T) on a cluster": 0.35, "HSE06-D3(BJ)": 0.36, "rev-vdW-DF2": 0.34, "RPBE": -0.17, "ωB97M-V": 0.39}, "agreement": "The slab's 4 methods with dispersion agree on the sign, and span 0.10 eV, or 23% of r²SCAN+rVV10's value. RPBE, without dispersion, has the opposite sign to r²SCAN+rVV10.", "zero_point_term_to_add_eV": {"r²SCAN+rVV10": -0.08}}], "rate_constants": {"about": "log₁₀ of rates in s⁻¹ over one saddle at one site, by harmonic transition-state theory. Each takes its method's energies, and r²SCAN+rVV10's quantum vibrations of the atoms that the zero-point terms cover, with those under 50 cm⁻¹ raised to that. The spread is that of the methods with dispersion. It isn't the whole error, since tunnelling, other paths, anharmonic motion and the other atoms' entropy are left out. None is given where a barrier is too low for the theory, or from a molecule that the method binds by under 3kT. They haven't been checked against measurements, and aren't rates of growth or etching.", "tables": [{"of": "From the surface before the step over the saddle. The products lie above this saddle, so the whole step can be far slower.", "rates": [{"celsius": 100, "log10_per_second": {"r²SCAN+rVV10": 5.9, "CCSD(T) on a cluster": 5.0, "HSE06-D3(BJ)": 5.9, "rev-vdW-DF2": 6.3, "RPBE": 7.1, "ωB97M-V": 5.1}, "spread_in_decades": 1.3}, {"celsius": 200, "log10_per_second": {"r²SCAN+rVV10": 7.2, "CCSD(T) on a cluster": 6.5, "HSE06-D3(BJ)": 7.3, "rev-vdW-DF2": 7.6, "RPBE": 8.2, "ωB97M-V": 6.7}, "spread_in_decades": 1.1}, {"celsius": 300, "log10_per_second": {"r²SCAN+rVV10": 8.1, "CCSD(T) on a cluster": 7.5, "HSE06-D3(BJ)": 8.1, "rev-vdW-DF2": 8.4, "RPBE": 8.9, "ωB97M-V": 7.6}, "spread_in_decades": 0.9}, {"celsius": 400, "log10_per_second": {"r²SCAN+rVV10": 8.7, "CCSD(T) on a cluster": 8.2, "HSE06-D3(BJ)": 8.8, "rev-vdW-DF2": 9.0, "RPBE": 9.4, "ωB97M-V": 8.3}, "spread_in_decades": 0.8}]}, {"of": "Backwards from the path's end over the saddle. The molecule can desorb instead, so this doesn't rank gases by how readily they react.", "rates": [{"celsius": 100, "log10_per_second": {"r²SCAN+rVV10": 10.4, "CCSD(T) on a cluster": 8.8, "HSE06-D3(BJ)": 9.8, "rev-vdW-DF2": 10.1, "RPBE": null, "ωB97M-V": 8.8}, "spread_in_decades": 1.6}, {"celsius": 200, "log10_per_second": {"r²SCAN+rVV10": 10.6, "CCSD(T) on a cluster": 9.4, "HSE06-D3(BJ)": 10.2, "rev-vdW-DF2": 10.4, "RPBE": null, "ωB97M-V": 9.4}, "spread_in_decades": 1.2}, {"celsius": 300, "log10_per_second": {"r²SCAN+rVV10": 10.8, "CCSD(T) on a cluster": 9.8, "HSE06-D3(BJ)": 10.5, "rev-vdW-DF2": 10.6, "RPBE": null, "ωB97M-V": 9.8}, "spread_in_decades": 1.0}, {"celsius": 400, "log10_per_second": {"r²SCAN+rVV10": 10.9, "CCSD(T) on a cluster": 10.1, "HSE06-D3(BJ)": 10.6, "rev-vdW-DF2": 10.8, "RPBE": null, "ωB97M-V": 10.1}, "spread_in_decades": 0.8}]}]}, "states": {"about": "All of these are r²SCAN+rVV10's, unless a key names another method. An atom's number is its place in the cell, and a bonded neighbour is any atom within about 1.3 times the sum of the covalent radii, which at a saddle can be a mere contact. Energies count from the surface before the step, with any arriving gas far away. An imaginary wavenumber is from DFT's curvature along a direction that the optimiser's model gave, so its size is a lower limit. Stiff vibrations are the harmonic ones above 1300 cm⁻¹, of the atoms around the reacting bonds alone. A slab's gap and edges are those of the whole thin slab at its k-points, surface states and underside included, so they aren't the material's own. Where a molecule has no bound empty level, its LUMO is a state of its box. The dipole is the whole cell's, and is positive where its positive end is on top.", "in_order": [{"state": "the surface before the step", "is": "a minimum", "energy_eV": 0.0, "lengths_Å": {"H95–Cl104": 3.91, "O94–H95": 0.97, "H98–O94": 3.24, "Nb101–Cl104": 2.32, "O96–H98": 0.98}, "stiff_vibrations_per_cm": [3464, 3620], "bonded_neighbours_Å": {"O94": "H95 0.97, Si72 1.59", "H95": "O94 0.97", "O96": "H98 0.98, Si72 1.66, Nb101 2.28", "H98": "O96 0.98", "Nb101": "O97 1.89, O96 2.28, Cl103 2.26, Cl102 2.30, Cl104 2.32, Cl105 2.45", "Cl104": "Nb101 2.32"}, "bader_charges_e": {"O94": -1.48, "H95": 0.66, "O96": -1.45, "H98": 0.65, "Nb101": 2.61, "Cl104": -0.52}, "gap_eV": {"r²SCAN+rVV10": 3.04, "HSE06-D3(BJ)": 3.93}, "band_edges_from_the_vacuum_eV": {"r²SCAN+rVV10": {"highest_filled": -8.1, "lowest_empty": -5.06}, "HSE06-D3(BJ)": {"highest_filled": -8.73, "lowest_empty": -4.8}}, "dipole_e_Å": -0.88}, {"state": "the path's start", "is": "a minimum", "energy_eV": 0.24, "lengths_Å": {"H95–Cl104": 4.17, "O94–H95": 0.99, "H98–O94": 1.06, "Nb101–Cl104": 2.38, "O96–H98": 2.61}}, {"state": "the saddle", "is": "a saddle", "energy_eV": 0.58, "lengths_Å": {"H95–Cl104": 1.63, "O94–H95": 1.16, "H98–O94": 0.99, "Nb101–Cl104": 2.62, "O96–H98": 2.84}, "angles_deg": {"O94–H95–Cl104": 164, "Nb101–Cl104–H95": 90}, "imaginary_wavenumber_per_cm": 131, "stiff_vibrations_per_cm": [1347, 1499, 3369], "bonded_neighbours_Å": {"O94": "H98 0.99, H95 1.16, Si72 1.73", "H95": "O94 1.16, Cl104 1.63", "O96": "Si72 1.58, Nb101 1.96", "H98": "O94 0.99", "Nb101": "O97 1.85, O96 1.96, Cl103 2.30, Cl105 2.36, Cl102 2.43, Cl104 2.62", "Cl104": "H95 1.63, Nb101 2.62"}, "bader_charges_e": {"O94": -1.36, "H95": 0.57, "O96": -1.45, "H98": 0.64, "Nb101": 2.68, "Cl104": -0.6}, "gap_eV": {"r²SCAN+rVV10": 3.32, "HSE06-D3(BJ)": 4.24}, "dipole_e_Å": -0.86}, {"state": "the path's end", "is": "a minimum", "energy_eV": 0.45, "lengths_Å": {"H95–Cl104": 1.31, "O94–H95": 1.83, "H98–O94": 0.97, "Nb101–Cl104": 2.89, "O96–H98": 2.9}, "stiff_vibrations_per_cm": [2518, 3716], "bonded_neighbours_Å": {"O94": "H98 0.97, Si72 1.66", "H95": "Cl104 1.31", "O96": "Si72 1.61, Nb101 1.90", "H98": "O94 0.97", "Nb101": "O97 1.83, O96 1.90, Cl103 2.31, Cl105 2.37, Cl102 2.37, Cl104 2.89", "Cl104": "H95 1.31, Nb101 2.89"}, "bader_charges_e": {"O94": -1.42, "H95": 0.39, "O96": -1.41, "H98": 0.62, "Nb101": 2.67, "Cl104": -0.37}, "gap_eV": {"r²SCAN+rVV10": 3.37, "HSE06-D3(BJ)": 4.27}, "dipole_e_Å": -0.64}, {"state": "the surface after the step", "is": "a minimum", "lengths_Å": {"H98–O94": 0.97, "O96–H98": 2.74}, "stiff_vibrations_per_cm": [3748], "bonded_neighbours_Å": {"O94": "H98 0.97, Si72 1.63", "O96": "Si72 1.62, Nb101 1.89", "H98": "O94 0.97", "Nb101": "O97 1.83, O96 1.89, Cl103 2.33, Cl105 2.33, Cl102 2.34"}, "bader_charges_e": {"O94": -1.44, "O96": -1.39, "H98": 0.62, "Nb101": 2.65}, "gap_eV": {"r²SCAN+rVV10": 3.49, "HSE06-D3(BJ)": 4.39}, "band_edges_from_the_vacuum_eV": {"r²SCAN+rVV10": {"highest_filled": -8.28, "lowest_empty": -4.79}, "HSE06-D3(BJ)": {"highest_filled": -8.91, "lowest_empty": -4.51}}, "dipole_e_Å": -0.52}, {"state": "the leaving gas", "is": "a molecule of HCl", "lengths_Å": {"H95–Cl104": 1.28}, "stiff_vibrations_per_cm": [2969], "bonded_neighbours_Å": {"H95": "Cl104 1.28", "Cl104": "H95 1.28"}, "bader_charges_e": {"H95": 0.29, "Cl104": -0.29}, "homo_lumo_gap_eV": {"r²SCAN+rVV10": 7.77, "HSE06-D3(BJ)": 8.29}}]}, "structures": {"about": "Positions in Å of the reacting groups and the atoms that hold them, with the vacuum along +z. The slab is periodic in its plane, so two bonded atoms may be printed a cell apart. The minima and saddles are r²SCAN+rVV10's.", "the path's start": "Si72 8.32 6.31 14.65; O94 7.16 7.38 15.32; H95 7.08 8.36 15.19; O96 8.22 4.99 15.50; O97 7.23 2.71 16.21; H98 6.51 6.89 16.00; Nb101 7.80 4.19 17.26; Cl102 5.73 5.61 16.98; Cl103 6.78 3.52 19.20; Cl104 8.90 6.10 18.17; Cl105 9.84 3.04 17.64", "the saddle": "Si72 8.35 6.28 14.62; O94 7.25 7.41 15.33; H95 7.45 7.31 16.46; O96 8.27 4.97 15.52; O97 7.17 2.68 16.22; H98 6.33 7.03 15.29; Nb101 7.35 4.29 17.11; Cl102 5.33 5.23 16.13; Cl103 6.20 3.85 19.05; Cl104 7.74 6.74 17.96; Cl105 9.45 3.81 18.07", "the path's end": "Si72 8.29 6.46 14.67; O94 7.27 7.62 15.26; H95 7.52 7.48 17.08; O96 8.18 5.16 15.63; O97 7.17 2.68 16.20; H98 6.34 7.37 15.24; Nb101 7.33 4.27 17.08; Cl102 5.32 5.31 16.36; Cl103 6.33 3.84 19.12; Cl104 7.73 6.89 18.23; Cl105 9.46 3.93 18.04"}, "notes_on_the_results": {"doubts": ["The path starts where O96–H98 parted already. No path up to there was converged, so a higher saddle may come first."]}, "run_times": ["search for the lowest product with the learned potential PET-MAD and D3(BJ), 2 runs (105 to 107 atoms): 474 to 608 s each on 16 vCPUs (AMD EPYC, Intel Xeon).", "first guesses at the step's saddles with the learned potential PET-MAD and D3(BJ), 2 runs (105 to 107 atoms): 473 s each on 16 vCPUs (AMD EPYC, Intel Xeon).", "relaxations with a learned potential, and not DFT, 2 runs (103 to 105 atoms): 19 to 55 s each on one shared H100.", "checks of the proposed structures with the learned potential PET-MAD and D3(BJ), 3 runs (105 to 107 atoms): 41 to 102 s each on 8 vCPUs (AMD EPYC, Intel Xeon).", "r²SCAN+rVV10 relaxation in our DFT code, with the learned potential PET-MAD choosing the steps, 11 runs (101 to 105 atoms): 45 to 146 s each on 16 vCPUs (AMD EPYC, Intel Xeon).", "r²SCAN+rVV10 single point in our DFT code, with a search for lower electronic states, 16 runs (101 to 105 atoms): 40 to 335 s each on 16 vCPUs (AMD EPYC, AMD EPYC 9755, Intel Xeon, Intel Xeon Platinum 8259CL).", "r²SCAN+rVV10 relaxation of a molecule in our DFT code, with the learned potential PET-MAD choosing the steps, 2 runs (2 to 6 atoms): 28 s each on 8 vCPUs (AMD EPYC, Intel Xeon).", "r²SCAN+rVV10 single point of a molecule in our DFT code, with a search for lower electronic states, 2 runs (2 to 6 atoms): 20 to 40 s each on 8 vCPUs (AMD EPYC, AMD EPYC 9755).", "search for the step's paths with the learned potential PET-MAD and D3(BJ) (105 atoms): 4,863 s on 16 vCPUs (AMD EPYC).", "searches for saddles and their ends with a learned potential, and not DFT, 3 runs (105 atoms): 30 to 204 s each on one shared H100.", "turning groups about their bonds, with no energies: 2 s on 4 vCPUs (AMD EPYC).", "r²SCAN+rVV10 search for saddles and their ends in our DFT code, with the learned potential PET-MAD choosing the steps (105 atoms): 1,721 s on 16 vCPUs (AMD EPYC).", "rev-vdW-DF2 single point in our DFT code, with a search for lower electronic states, 2 runs (103 to 105 atoms): 44 to 79 s each on 16 vCPUs (AMD EPYC, Intel Xeon).", "RPBE single point in our DFT code, with a search for lower electronic states, 2 runs (103 to 105 atoms): 33 to 49 s each on 16 vCPUs (AMD EPYC, Intel Xeon).", "HSE06-D3(BJ) single point in our DFT code, with a search for lower electronic states, 2 runs (103 to 105 atoms): 19 to 20 s each on one H100.", "ωB97M-V single point in our DFT code, with a search for lower electronic states, 2 runs (103 to 105 atoms): 30 to 42 s each on one H100.", "rev-vdW-DF2 single point of a molecule in our DFT code, with a search for lower electronic states (2 atoms): 12 s on 8 vCPUs (AMD EPYC).", "RPBE single point of a molecule in our DFT code, with a search for lower electronic states (2 atoms): 6 s on 8 vCPUs (AMD EPYC).", "HSE06-D3(BJ) single point of a molecule in our DFT code, with a search for lower electronic states (2 atoms): 11 s on 8 vCPUs (AMD EPYC).", "ωB97M-V single point of a molecule in our DFT code, with a search for lower electronic states (2 atoms): 30 s on 8 vCPUs (AMD EPYC).", "rev-vdW-DF2 single points on 3 structures in our DFT code, with a search for lower electronic states (105 atoms): 383 s on 16 vCPUs (Intel Xeon).", "RPBE single points on 3 structures in our DFT code, with a search for lower electronic states (105 atoms): 232 s on 16 vCPUs (Intel Xeon).", "HSE06-D3(BJ) single points on 3 structures in our DFT code, with a search for lower electronic states (105 atoms): 54 s on one H100.", "ωB97M-V single points on 3 structures in our DFT code, with a search for lower electronic states (105 atoms): 102 s on one H100.", "r²SCAN+rVV10 force constants by finite differences in our DFT code, 4 runs (103 to 105 atoms): 543 to 882 s each on 16 vCPUs (AMD EPYC, AMD EPYC 9755).", "r²SCAN+rVV10 force constants by finite differences in our DFT code (2 atoms): 24 s on 8 vCPUs (AMD EPYC).", "single points of a molecule or a capped cluster in HSE06-D3(BJ), ωB97M-V, r²SCAN+rVV10, in a triple-zeta basis, in our DFT code, 5 runs (2 to 14 atoms): 9 to 42 s each on 8 vCPUs (Intel Xeon).", "CCSD(T) of a molecule or a capped cluster in a triple-zeta basis, with MP2 in a quadruple-zeta one, in our DFT code, 3 runs (14 atoms): 54 to 68 s each on 32 vCPUs (AMD EPYC, Intel Xeon).", "CCSD(T) of a molecule or a capped cluster in a triple-zeta basis, with MP2 in a quadruple-zeta one, in our DFT code (12 atoms): 69 s on 16 vCPUs (AMD EPYC).", "CCSD(T) of a molecule or a capped cluster in a triple-zeta basis, with MP2 in a quadruple-zeta one, in our DFT code (2 atoms): 9 s on 8 vCPUs (Intel Xeon)."]}